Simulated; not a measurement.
{"formula": "Hf2TiN3", "space_group": "I4/mmm", "property": "plasma frequency and Fermi velocity", "method": {"name": "r²SCAN", "program": "The DFT code and BoltzTraP2 26.3.1", "known_error": "In our tests on 28 metals, its plasma frequencies missed the measured ones by 13% in the median and were mostly too high, most of all in the magnets Fe and FeSn, at 1.7 and 2.6 times the measured."}, "notes": ["BoltzTraP2 interpolated the bands from 684 irreducible k-points. The sums over the Fermi surface are at 300 K, without spin–orbit coupling. The plasma frequency is Drude's, unscreened. All electrons are taken to have one mean free path λ, which isn't calculated. Correlations that make electrons heavier are left out."], "structure": {"cell": {"a": 3.142, "c": 13.412}, "sites": [["Hf", "4e", 0, 0, 0.341], ["Ti", "2a", 0, 0, 0], ["N", "2b", 0, 0, 0.5], ["N", "4e", 0, 0, 0.1675]], "relaxed_in": "r²SCAN", "starting_structure": "a calculated one from the Alexandria database"}, "values": {"plasma_frequency_eV": 6.83, "rms_fermi_velocity_1e5_m_per_s": 7.58, "resistivity_times_mean_free_path_1e-16_ohm_m2": 8.33, "lowest_plasma_frequency_eV": 3.73, "highest_plasma_frequency_eV": 7.95, "resistivity_times_mean_free_path_along_best_axis_1e-16_ohm_m2": 6.38, "resistivity_times_mean_free_path_along_worst_axis_1e-16_ohm_m2": 21.6}, "ground_state": {"method": "r²SCAN", "program": "dft", "energy_above_hull_meV_per_atom": 31, "magnetic_order": "none"}, "notes_on_the_results": {"notes": ["The plasma frequency is 7.95 eV in the ab plane and 3.73 along c, with a root mean square of 6.83. On their own k-mesh, these sums have 0.34 states per eV and atom at the Fermi level.", "The resistivity times λ is 6.38 × 10⁻¹⁶ Ω m² in the ab plane and 21.6 along c, with a harmonic mean of 8.33."]}, "run_times": {"this_property": ["r²SCAN single point with band energies, 4 runs (6 atoms, 675 k-points): from 8 s (bands at 108 k-points) to 15 s (bands at 320 k-points) on 4 vCPUs (AMD EPYC), summing to 45 s.", "r²SCAN single point with band energies (6 atoms, 675 k-points, bands at 684 k-points): 8 s on 16 vCPUs (AMD EPYC).", "BoltzTraP2, band interpolation and Boltzmann transport, 3 runs (6 atoms, 5 bands): from 9 s (108 irreducible k-points) to 12 s (684 irreducible k-points) on 4 vCPUs (AMD EPYC), summing to 31 s.", "Together these used 7.2 vCPU-minutes."]}}